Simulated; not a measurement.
{"formula": "LiAcOI2", "space_group": "P4/nmm", "property": "relaxed structure and formation energy", "method": {"name": "r²SCAN+rVV10", "program": "our DFT code", "known_error": "On compounds with a large volume per atom in our tests, it missed measured formation enthalpies by 0.06 eV per atom and volumes by 1.7% on average."}, "notes": ["The values with spin–orbit coupling rest on a further run, with no atom moved. All the others leave it out. In our tests on six compounds, our DFT code and VASP differed by 0.01 eV per atom on average in the coupling's effect on the formation energy.", "The hull is built from a list of measured and predicted phases of these elements, in the same method. Most of those were relaxed by a learned potential and then loosely by DFT, which in a few left the potential's cell as it was.", "A label such as I1 counts that element's sites, in the structure's order.", "The formation energy is relative to bcc Li, fcc Ac, O₂ molecules and solid I₂.", "Our list of phases has no other structure of this formula, so none was compared.", "Actinium has no stable isotope, so this crystal is radioactive.", "The gap in r²SCAN+rVV10 is typically 20 to 30% too narrow, by our tests.", "With spin–orbit coupling a gap in r²SCAN+rVV10 is usually too narrow, so it needn't be nearer the real one than the gap without."], "values": {"formation_energy_eV_per_atom": -2.4, "energy_above_hull_meV_per_atom": 10, "cohesive_energy_eV_per_atom": 4.64, "band_gap_eV": 3.71, "gap_is_direct": false, "least_direct_gap_eV": 3.74, "density_g_per_cm3": 6.04, "volume_Å3_per_atom": 27.72, "magnetic_order": "none", "formation_energy_with_spin_orbit_eV_per_atom": -2.386, "band_gap_with_spin_orbit_eV": 3.43, "least_direct_gap_with_spin_orbit_eV": 3.43, "dimensions_of_bonding": 3, "is_polar": false, "nearest_neighbours_Å": {"Ac–O": 2.48, "Li–I": 2.83}, "neighbours": {"Li": "6 I (1 at 2.83, 4 at 3.04 and 1 at 3.18 Å) [LiI₆ octahedron, uneven bonds, angles 85 to 95°]", "Ac": "4 O at 2.48 Å and 4 I at 3.55 Å [AcO₄I₄ square antiprism; 1 more I at 4.36 Å]", "O": "4 Ac at 2.48 Å", "I1": "1 Li at 3.18 Å and 4 Ac at 3.55 Å", "I2": "5 Li (1 at 2.83 and 4 at 3.04 Å)"}, "shortest_distances_of_other_pairs_Å": {"Ac–Ac": 3.93, "Li–Li": 3.97}, "lowest_mixture_of_other_formulas": [{"formula": "AcOI", "space_group": "P4/nmm", "share_of_atoms": 0.6, "formation_energy_eV_per_atom": -3.106, "structure_is_by_analogy": true}, {"formula": "LiI", "space_group": "Fm-3m", "share_of_atoms": 0.4, "formation_energy_eV_per_atom": -1.365, "structure_is_from": "the Materials Project"}], "energy_above_that_mixture_meV_per_atom": 10}, "structure": {"origin_choice": 2, "cell": {"a": 4.279, "c": 15.14}, "sites": [["Li", "2c", 0.25, 0.25, 0.4153], ["Ac", "2c", 0.25, 0.25, 0.9173], ["O", "2a", 0.75, 0.25, 0], ["I", "2c", 0.25, 0.25, 0.205], ["I", "2c", 0.25, 0.25, 0.6023]], "relaxed_in": "r²SCAN+rVV10", "before_relaxation": {"source": "a calculated one from the Alexandria database", "space_group": "P4/nmm", "origin_choice": 2, "cell": {"a": 4.272, "c": 16.511}, "sites": [["Li", "2c", 0.25, 0.25, 0.4264], ["Ac", "2c", 0.25, 0.25, 0.9232], ["O", "2a", 0.75, 0.25, 0], ["I", "2c", 0.25, 0.25, 0.1941], ["I", "2c", 0.25, 0.25, 0.5971]]}}, "notes_on_the_results": {"notes": ["DFT reaches this structure both by itself and after a learned potential has taken the relaxation's first steps. No distortion of lower symmetry was looked for, except any that an order of spins or orbitals brings, so the crystal may be unstable against one.", "Through its 6 I, Li shares edges with 8 Li, and corners with 4 Li (Li–I–Li 170°) and 4 Ac. Through its 4 O and 4 I, Ac shares faces with 4 Ac, edges with 4 Ac, and corners with 4 Li and 4 Ac.", "The crystal's strongest bonds, judged by their lengths, formed layers before its relaxation, and now form a three-dimensional network. A bond that joins them, Li–I, has shortened from 3.84 to 3.18 Å.", "No moments survive from a start with parallel spins.", "The band gap is indirect, from a point near k = (0.29, 0, 0) to Γ. The least direct gap lies at Γ. Here k is in the reciprocal axes of the conventional cell."]}, "run_times": {"relaxation_and_ground_state": ["The learned potential PET-MAD, first guess at the structure, which DFT may not use (10 atoms): 16 s on 4 vCPUs (Intel Xeon).", "Our DFT code, r²SCAN+rVV10 single point, 3 runs (10 atoms, 32 k-points): from 23 s to 64 s (spin-polarised) on 4 vCPUs (Intel Xeon), summing to 2.4 min.", "Our DFT code, r²SCAN+rVV10 relaxation, 3 runs (10 atoms, 32 k-points): from 72 s (4 steps) to 3.0 min (10 steps) on 4 vCPUs (Intel Xeon), summing to 6.4 min.", "Our DFT code, r²SCAN+rVV10 relaxation (10 atoms, 144 k-points, 2 steps): 15 s on 16 vCPUs (Intel Xeon).", "Our DFT code, r²SCAN+rVV10 single point with band energies, 2 runs (10 atoms, 32 k-points): 31 s (bands at 10 k-points) and 45 s (bands at 43 k-points) on 4 vCPUs (Intel Xeon).", "Our DFT code, r²SCAN+rVV10+SOC single point with band energies, 2 runs (10 atoms, 32 k-points): 47 s (bands at 10 k-points) and 3.4 min (with a search for the band edges over many further k-points) on 16 vCPUs (Intel Xeon).", "Together these used 1.9 vCPU-hours."]}}